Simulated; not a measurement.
{"formula": "Ba2UNpO6", "space_group": "C2/m", "property": "magnetic ordering temperature, exchange couplings and magnons", "method": {"name": "r²SCAN+U (U = 1 eV on uranium and 1 eV on Np) fit to collinear orders' energies, with a classical Monte Carlo", "program": "The DFT code and UppASD 6.0.2", "known_error": "Our tests had too few crystals with such spins to give its error."}, "notes": ["Because of the f moments of Np and U, none of the figures below is given as a value.", "The couplings are from the energies of collinear orders, with the relaxed crystal held. 26 runs were made, in cells of up to 40 atoms. The k-meshes have 16 to 36 points.", "The Curie–Weiss temperature is much rougher than an ordering temperature, and can have the wrong sign where couplings compete.", "With a U the couplings and magnons may still be too strong. Classical spins order too low, which can hide that in the temperature.", "The remaining notes are on the crystal's structure and ground state.", "The ground state's moments on uranium and neptunium are the spins alone, without the orbital moments that spin–orbit coupling brings. The real moments on uranium and neptunium, and their order, may be quite different, or they may vanish.", "An order of f orbitals can distort a crystal far more here than it really does.", "In our tests on UO₂, CeO₂ and CeF₃, the gap in r²SCAN+U was about 1 to 3 eV too narrow (against the measured gaps in Chen and Kaltsoyannis, J. Phys. Chem. C 126, 11426, 2022; Lukens et al., Chemical Science, 2023; and Itoh et al., Journal of Luminescence, 2009).", "With spin–orbit coupling a gap in r²SCAN+U is usually too narrow, so it needn't be nearer the real one than the gap without.", "r²SCAN+U can choose the wrong magnetic order, or give one to a crystal that really has none."], "caution": "The crystal's structure or ground state is in some doubt; see the notes after the results.", "structure": {"cell": {"a": 10.772, "b": 6.233, "c": 6.297, "beta": 125.41}, "sites": [["Ba", "4i", 0.2486, 0, 0.738], ["U", "2a", 0, 0, 0], ["Np", "2d", 0, 0.5, 0.5], ["O", "4i", 0.2501, 0, 0.1666], ["O", "8j", 0.0482, 0.2494, 0.3003]], "relaxed_in": "r²SCAN+U (U = 1 eV on uranium and 1 eV on Np)", "starting_structure": "a calculated one from the Alexandria database"}, "values": {"neel_temperature_K": null}, "ground_state": {"method": "r²SCAN+U", "program": "dft", "energy_above_hull_meV_per_atom": 0, "magnetic_order": "antiferromagnetic"}, "notes_on_the_results": {"notes": ["They are fitted to E = −Σ J e·e over pairs of unit vectors, so a positive J favours parallel spins. There are 16 couplings, out to 8.9 Å, which take in those of longer bonds. Of the couplings, 5 are too small to tell from none, and taken as none. The fit has no separate term for one bond within that reach, at 7.70 Å, so its coupling is either missing or taken in by others. The fit misses the energies by 0.01 meV per spin, where those energies span 2.4 meV per spin. The spins are U 2.0 and Np 3.0 μB, by the orders' net moments. Spin–orbit coupling is left out, and the functional describes the f moments of Np and U badly, so what follows may be far from the truth.", "The chief couplings in meV, each with the first atom's number of such neighbours and how their spins lie: U–Np +0.73 (2 at 4.39 Å, parallel), −0.22 (4 at 4.43 Å, opposed), +0.01 (4 at 7.62 Å, parallel); U–U −0.07 (2 at 6.23 Å, parallel), +0.02 (4 at 6.23 Å, opposed), +0.03 (4 at 6.25 Å, opposed), +0.05 (2 at 6.30 Å, parallel); Np–Np +0.01 (4 at 6.25 Å, opposed), −0.05 (2 at 6.30 Å, parallel), −0.03 (2 at 8.78 Å, parallel), −0.02 (4 at 8.86 Å, parallel).", "All of one atom's couplings add up to: U +2.13, Np +2.05 meV. In such a sum each counts as positive where it favours this order. In the model, parallel spins lie 0.75 meV per spin above this order, with the structure held.", "In the model this order is stable against every small turn, so no spiral, canting or other order lies lower.", "In a classical Monte Carlo (UppASD) it orders at 4.6 K, against 8.1 K in mean field. The Curie–Weiss temperature is +1.8 K for these classical spins.", "Magnons, by UppASD's linear spin-wave theory without anisotropy: their band is 3.2 meV wide, and long waves travel at 0.51 km/s in the fastest direction and 0.20 in the slowest.", "With the same couplings, quantum spins that all had one S would have mean-field and Curie–Weiss temperatures (S + 1)/S times as large as these classical ones. But the model's moments differ in size, and if the real spins do too, no such factor holds.", "The remaining notes are on the crystal's structure and ground state.", "The crystal's relaxation began in space group I4/m with 10 atoms in the primitive cell, and didn't keep that symmetry."]}, "run_times": {"this_property": ["r²SCAN+U single point, 26 runs (spin-polarised): from 39 s (20 atoms, 36 k-points) to 5.0 min (40 atoms, 18 k-points) on 16 vCPUs, summing to 55 min.", "UppASD, classical Heisenberg Monte Carlo temperature scan with the model's ground state and spin waves (4 spins and 44 couplings per cell, supercells of some thousands of spins): 16 s on 16 vCPUs (Intel Xeon).", "Together these used 15 vCPU-hours."]}}